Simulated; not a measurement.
{"formula": "Cr2Pd9In", "space_group": "P4/mmm", "property": "magnetic ground state among collinear orders", "method": {"name": "r²SCAN", "program": "dft", "known_error": "On metals of V to Ni other than oxides and halides in our tests, it told rightly whether a magnet has a net moment or is an antiferromagnet in 82 of 96, made strong magnets' net moments 14% too large on average, and gave moments to 13 of 22 that have no magnetic order. Its competing phases and elements may have used any of our builds. Put on one zero, their energies agreed within 0.13 meV per atom in nine of ten, but about one magnetic run in fifty ended in another state."}, "notes": ["The moments are spins alone, and a site's is that within a sphere whose radius is about 0.4 of its atom's shortest bond.", "r²SCAN puts the magnetic metals Cr, Fe and Co too low in energy beside many of their compounds, so one that has been made can seem unstable, most of all where that element is among its competing phases.", "Plain r²SCAN's moments in the antiferromagnetic metals that we tested were about right where the measured ones are large, but 1 to 2 μB too high where those are about 2 μB or less. Plain r²SCAN also gives moments, small or large, to many metals that have no magnetic order."], "caution": "Some of these results are doubtful; see the notes after them.", "values": {"magnetic_order": "antiferromagnetic", "kind_of_order_is_decided_in_this_method": true, "net_moment_μB_per_formula_unit": 0.0, "site_moments_μB": {"Cr": [3.4, -3.4]}, "list_of_orders": [{"order": "the ground state's order (spins opposed in all of the Cr–Cr pairs at 3.84 Å, all at 3.93 Å and none at 7.96 Å)", "energy_meV_per_magnetic_atom": -123}, {"order": "spins opposed in all of the Cr–Cr pairs at 3.84 Å, all at 3.93 Å and all at 7.96 Å", "energy_meV_per_magnetic_atom": -121}, {"order": "spins opposed in none of the Cr–Cr pairs at 3.84 Å, all at 3.93 Å and all at 7.96 Å", "energy_meV_per_magnetic_atom": -15.5}, {"order": "spins opposed in none of the Cr–Cr pairs at 3.84 Å, all at 3.93 Å and none at 7.96 Å", "energy_meV_per_magnetic_atom": -11.2}, {"order": "parallel spins", "energy_meV_per_magnetic_atom": 0}]}, "structure": {"cell": {"a": 3.925, "c": 11.797}, "sites": [["Cr", "2g", 0, 0, 0.3373], ["Pd", "1c", 0.5, 0.5, 0], ["Pd", "2e", 0, 0.5, 0.5], ["Pd", "2h", 0.5, 0.5, 0.3374], ["Pd", "4i", 0, 0.5, 0.174], ["In", "1a", 0, 0, 0]], "relaxed_in": "r²SCAN", "starting_structure": "a calculated one from the Alexandria database"}, "ground_state": {"method": "r²SCAN", "program": "dft", "energy_above_hull_meV_per_atom": 10}, "notes_on_the_results": {"notes": ["By their coarse meshes of k-points, the list's energies can be several meV off.", "Spins are opposed in all of the Cr–Cr pairs at 3.84 Å and in all at 3.93 Å.", "This is the lowest state found from 12 collinear starts. The list's distances and energies, per Cr, are from rougher runs with fewer k-points, on the structure relaxed from parallel spins. With the full k-points, and relaxed only where that promised a gain, this state lies 133 meV per Cr below parallel spins. Relaxing this order promised next to no gain, so its structure is the one to which the parallel start relaxed. The list leaves out further states, from −2.7 up."]}}